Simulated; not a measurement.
{"material": "amorphous Ta₀.₉Al₀.₁O₂.₄ on monolayer WSe₂", "family": "amorphous insulators on monolayer channels", "design": {"channel": "WSe2", "host": "Ta", "guest": "Al", "share": 0.1, "nitrogen": 0}, "what": "one periodic stack of amorphous Ta₀.₉Al₀.₁O₂.₄ and monolayer WSe₂, with two interfaces", "formula": "Al3Ta31W12H8O86Se24", "method": "A stack is periodic, with one perfect trigonal prismatic sheet of 12 formula units between the two faces of a film of the insulator. The film was melted and quenched alone by the learned potential PET-MAD, with every mass set to 25 u, and four hydrogens on each face, which extra anions balance (two H₂O in an oxide). Restraints kept it within 21 Å, the anions apart, and each hydrogen on an anion near its face. That potential, with D3's dispersion, laid the sheet on the film and set the stack's height. Then r²SCAN+rVV10 relaxed its atoms for up to about eight steps at Γ, and r²SCAN at one other k-point lined up the sheet and the film's middle by the potentials at their atoms. The insulator's edges are medians over 6 cells of the glass alone, which PET-MAD quenched and r²SCAN relaxed. They are from PBE0 with 1/ε∞ of exact exchange, in one snapshot of PET-MAD's zero-point and 300 K vibrations. The sheet is cut from the 2H crystal, as r²SCAN+rVV10 relaxes that. Its edges are the free sheet's in HSE06, each moved as spin–orbit coupling moves r²SCAN's. The code is our DFT code, but for the crystal, the spin–orbit shifts and the glass's ε∞, which are VASP's.", "check_against_measurements": {"summary": "This method failed its check, against 20 barriers for holes by photoemission on MoS₂ and WS₂ of one or more layers. A change of insulator was 1.31 eV off (root mean square), where 0.5 was allowed and predicting no change gives 1.28. The values were 1.0 eV off, and the worst, one each of TiO₂ and ZnO, 2.5 eV. Three changes of channel on silica were 0.95 eV off, against 0.57. Six conduction edges by internal photoemission were from 0.4 eV too low to 1.4 eV too high. These figures are from before hydrogen was tethered to the anions in the melt. The channel's gap, which the barrier for electrons subtracts, is unchecked, as are the density, the permittivity and the bonds.", "properties": {}}, "caveats": ["The barriers rest on the dipoles of the film's faces, which the potential and the assumed amount of hydrogen set, and the standard errors leave that out. The potential feels no long-range field, and nothing keeps a film unpolarised. So a stack's barriers are for the film's middle, between faces whose own can differ by 2 eV. An insulator that is grown on a sheet may meet it quite differently, and its screening of the sheet's gap isn't included.", "A stack has a gap if r²SCAN gives it over 0.3 eV at its one k-point. The others are averaged in, and the mean is unsound if they are the majority.", "By our own rule, a cell is partly crystallised if its cations' strongest Bragg peak is over half a perfect crystal's. Glassy ones have 0.15 to 0.4 of it, and some lie between.", "The hybrid's gaps of these glasses can miss those of real films by about 2 eV either way. Silica's is 9.9 eV against a measured 8.9 (Afanas'ev and Stesmans, 2000).", "The quick quench leaves defects in some films, such as molecules of water, or silicon with under four anions."], "this_stack": {"electron_barrier_ev": 0.202, "hole_barrier_ev": 3.781, "r2scan_gap_at_one_k_point_ev": 1.701}, "mean_of_all_stacks": {"electron_barrier_ev": 0.254, "hole_barrier_ev": 3.731, "percent_with_a_gap": 100.0}, "partly_crystallised": false, "strongest_bragg_peak_of_the_cations": 0.312, "closest_pair_across_without_hydrogen": {"atoms": "Se–O", "angstrom": 3.07}, "hydrogens_on_no_anion": 0, "oxygens_with_two_or_more_hydrogens": 1, "quench_ps": 13.8, "structure_from_learned_potential": {"lattice_angstrom": [[11.424, 0.0, 0.0], [-5.712, 9.894, 0.0], [0.0, 0.0, 25.869]], "sites_fractional": [["W", 0.1638, 0.6388, 0.0609], ["Se", 0.8292, 0.3045, 0.9969], ["Se", 0.8289, 0.3056, 0.1254], ["W", 0.3298, 0.9715, 0.0612], ["Se", 0.9966, 0.6387, 0.9973], ["Se", 0.9959, 0.6394, 0.1243], ["W", 0.162, 0.1382, 0.061], ["Se", 0.8291, 0.8052, 0.9966], ["Se", 0.8284, 0.8042, 0.1253], ["W", 0.3293, 0.4716, 0.0609], ["Se", 0.9954, 0.1383, 0.9967], ["Se", 0.9954, 0.1375, 0.1252], ["W", 0.4962, 0.8047, 0.0616], ["Se", 0.1622, 0.4709, 0.9971], ["Se", 0.163, 0.4722, 0.1251], ["W", 0.4951, 0.3039, 0.0604], ["Se", 0.1631, 0.9718, 0.9971], ["Se", 0.1624, 0.9718, 0.1254], ["W", 0.6619, 0.6383, 0.0608], ["Se", 0.3284, 0.3046, 0.9964], ["Se", 0.3294, 0.3049, 0.1249], ["W", 0.8288, 0.9714, 0.0611], ["Se", 0.4957, 0.6387, 0.9966], ["Se", 0.4957, 0.6373, 0.1253], ["W", 0.662, 0.1378, 0.0613], ["Se", 0.3308, 0.805, 0.9973], ["Se", 0.3292, 0.805, 0.1257], ["W", 0.8288, 0.4714, 0.0607], ["Se", 0.4957, 0.1369, 0.9965], ["Se", 0.4956, 0.1388, 0.1254], ["W", 0.9957, 0.8059, 0.061], ["Se", 0.6622, 0.4713, 0.9963], ["Se", 0.6615, 0.4707, 0.1239], ["W", 0.9956, 0.3044, 0.0613], ["Se", 0.6621, 0.9714, 0.997], ["Se", 0.6627, 0.9716, 0.1258], ["O", 0.4726, 0.9448, 0.7833], ["O", 0.0942, 0.5705, 0.7907], ["O", 0.0395, 0.9813, 0.7411], ["O", 0.8629, 0.436, 0.5485], ["O", 0.8094, 0.5978, 0.2217], ["O", 0.004, 0.3165, 0.6012], ["O", 0.4841, 0.1141, 0.6719], ["Ta", 0.6095, 0.2449, 0.3207], ["Ta", 0.717, 0.1263, 0.4405], ["Ta", 0.1002, 0.7745, 0.6148], ["O", 0.8205, 0.1702, 0.5071], ["O", 0.2513, 0.5647, 0.266], ["Ta", 0.2751, 0.3623, 0.5409], ["O", 0.729, 0.6373, 0.8772], ["O", 0.6778, 0.1944, 0.3798], ["O", 0.0129, 0.5217, 0.2324], ["O", 0.5747, 0.6694, 0.4428], ["O", 0.7367, 0.6534, 0.5127], ["O", 0.0014, 0.8148, 0.3957], ["Ta", 0.4989, 0.5508, 0.7567], ["O", 0.4638, 0.33, 0.4507], ["O", 0.417, 0.4078, 0.7113], ["Ta", 0.3979, 0.9458, 0.7171], ["O", 0.728, 0.5679, 0.6212], ["Ta", 0.2029, 0.5731, 0.7343], ["Ta", 0.1382, 0.6227, 0.4237], ["O", 0.2153, 0.4914, 0.5489], ["O", 0.3115, 0.0358, 0.7532], ["Ta", 0.0955, 0.6669, 0.8526], ["Ta", 0.8595, 0.6413, 0.3691], ["Ta", 0.4595, 0.1992, 0.5006], ["O", 0.6092, 0.9421, 0.4386], ["O", 0.9803, 0.6439, 0.3069], ["O", 0.2548, 0.0469, 0.8624], ["O", 0.6463, 0.33, 0.2459], ["Ta", 0.9417, 0.2202, 0.2945], ["O", 0.8994, 0.1677, 0.41], ["Ta", 0.2484, 0.1897, 0.3301], ["O", 0.1916, 0.5867, 0.8841], ["O", 0.9591, 0.5653, 0.4052], ["O", 0.7217, 0.3991, 0.6916], ["O", 0.063, 0.4738, 0.6857], ["O", 0.3171, 0.0453, 0.4695], ["O", 0.9669, 0.6993, 0.5628], ["O", 0.5505, 0.9201, 0.6965], ["O", 0.9594, 0.2624, 0.7943], ["Ta", 0.8476, 0.2737, 0.5675], ["Ta", 0.7484, 0.5182, 0.83], ["Ta", 0.1716, 0.494, 0.6215], ["Ta", 0.5866, 0.514, 0.4704], ["O", 0.7932, 0.7443, 0.3296], ["O", 0.7009, 0.0519, 0.8281], ["O", 0.3194, 0.3666, 0.2918], ["O", 0.2764, 0.1621, 0.6566], ["O", 0.9705, 0.7109, 0.6699], ["O", 0.1632, 0.6554, 0.6039], ["Ta", 0.0841, 0.2917, 0.4248], ["O", 0.5731, 0.7475, 0.7757], ["O", 0.191, 0.6339, 0.3521], ["O", 0.7263, 0.3386, 0.8321], ["Ta", 0.0093, 0.1282, 0.7594], ["O", 0.0967, 0.8096, 0.8086], ["O", 0.0289, 0.2946, 0.2323], ["Ta", 0.7192, 0.8435, 0.2983], ["Ta", 0.7844, 0.5557, 0.5562], ["Ta", 0.8362, 0.488, 0.2599], ["O", 0.1238, 0.2553, 0.712], ["O", 0.2869, 0.9188, 0.3635], ["O", 0.1405, 0.2553, 0.4881], ["Ta", 0.1878, 0.9318, 0.4165], ["Ta", 0.1639, 0.9921, 0.7945], ["Ta", 0.5043, 0.7564, 0.4077], ["O", 0.3324, 0.2248, 0.552], ["O", 0.6217, 0.4029, 0.5244], ["O", 0.4371, 0.4937, 0.516], ["O", 0.2541, 0.3647, 0.6163], ["O", 0.1096, 0.1301, 0.8175], ["Al", 0.2724, 0.3026, 0.6767], ["O", 0.2712, 0.9057, 0.654], ["O", 0.2528, 0.8235, 0.2598], ["O", 0.2442, 0.343, 0.387], ["O", 0.2691, 0.7562, 0.7247], ["O", 0.7258, 0.2052, 0.6206], ["O", 0.5975, 0.8503, 0.3447], ["O", 0.4595, 0.2548, 0.3407], ["O", 0.8228, 0.0318, 0.2815], ["O", 0.8349, 0.5933, 0.7691], ["Al", 0.3321, 0.9722, 0.2974], ["O", 0.2498, 0.0642, 0.2856], ["O", 0.5067, 0.0726, 0.2923], ["O", 0.5239, 0.4609, 0.2254], ["O", 0.8178, 0.0126, 0.7468], ["O", 0.1848, 0.0898, 0.3933], ["O", 0.6612, 0.6312, 0.7123], ["O", 0.3378, 0.7036, 0.4366], ["Ta", 0.782, 0.2212, 0.8011], ["O", 0.6074, 0.1803, 0.4756], ["O", 0.1838, 0.8081, 0.9018], ["O", 0.7164, 0.5543, 0.4164], ["O", 0.0652, 0.3699, 0.3428], ["O", 0.9146, 0.5699, 0.8712], ["Ta", 0.2652, 0.4747, 0.3257], ["O", 0.6311, 0.753, 0.2433], ["O", 0.157, 0.7735, 0.4586], ["Ta", 0.7877, 0.5826, 0.6933], ["O", 0.0928, 0.4476, 0.45], ["O", 0.4799, 0.1257, 0.5663], ["O", 0.3236, 0.5326, 0.7729], ["O", 0.1739, 0.9442, 0.578], ["O", 0.418, 0.6058, 0.3577], ["O", 0.8173, 0.2845, 0.2913], ["O", 0.7462, 0.4637, 0.3278], ["O", 0.3108, 0.5754, 0.6703], ["O", 0.7062, 0.1808, 0.7363], ["Ta", 0.1442, 0.6484, 0.2804], ["Ta", 0.3347, 0.0771, 0.613], ["O", 0.569, 0.4806, 0.8057], ["Ta", 0.6262, 0.9249, 0.7622], ["O", 0.0735, 0.1579, 0.3146], ["Al", 0.6587, 0.227, 0.6777], ["H", 0.0327, 0.379, 0.2215], ["H", 0.4465, 0.4334, 0.2482], ["H", 0.5909, 0.3752, 0.2365], ["H", 0.5823, 0.5578, 0.2301], ["H", 0.2197, 0.9045, 0.8937], ["H", 0.2498, 0.1164, 0.8816], ["H", 0.7926, 0.6849, 0.9045], ["H", 0.2035, 0.5205, 0.8654]]}, "structure_after_r2scan": {"lattice_angstrom": [[11.424, 0.0, 0.0], [-5.712, 9.894, 0.0], [0.0, 0.0, 25.869]], "sites_fractional": [["W", 0.1706, 0.6159, 0.0591], ["Se", 0.8369, 0.2821, 0.9945], ["Se", 0.8362, 0.2829, 0.1238], ["W", 0.3365, 0.9485, 0.0592], ["Se", 0.0042, 0.6162, 0.9947], ["Se", 0.0034, 0.6178, 0.1227], ["W", 0.1694, 0.1158, 0.0592], ["Se", 0.836, 0.783, 0.9943], ["Se", 0.8362, 0.7836, 0.1233], ["W", 0.3367, 0.4486, 0.0596], ["Se", 0.0033, 0.1165, 0.9945], ["Se", 0.0026, 0.1152, 0.124], ["W", 0.5034, 0.7827, 0.0594], ["Se", 0.1705, 0.4482, 0.9953], ["Se", 0.17, 0.4492, 0.1241], ["W", 0.5024, 0.2814, 0.0591], ["Se", 0.1704, 0.9497, 0.9947], ["Se", 0.1694, 0.9489, 0.1236], ["W", 0.6694, 0.6159, 0.0589], ["Se", 0.3361, 0.2821, 0.9945], ["Se", 0.3361, 0.2814, 0.1241], ["W", 0.8361, 0.9499, 0.0589], ["Se", 0.5022, 0.6155, 0.9946], ["Se", 0.5034, 0.6162, 0.1238], ["W", 0.6696, 0.1157, 0.0592], ["Se", 0.3375, 0.7819, 0.9947], ["Se", 0.3366, 0.7823, 0.1241], ["W", 0.8368, 0.4491, 0.0587], ["Se", 0.5029, 0.1151, 0.9944], ["Se", 0.5028, 0.1153, 0.1239], ["W", 0.0028, 0.7833, 0.0586], ["Se", 0.6691, 0.4481, 0.9944], ["Se", 0.6702, 0.449, 0.1229], ["W", 0.0031, 0.2822, 0.0595], ["Se", 0.669, 0.9492, 0.9945], ["Se", 0.6702, 0.9496, 0.1241], ["O", 0.4731, 0.9288, 0.7864], ["O", 0.0969, 0.5796, 0.787], ["O", 0.0604, 0.9989, 0.735], ["O", 0.8387, 0.4431, 0.5478], ["O", 0.8064, 0.64, 0.2292], ["O", 0.9746, 0.3261, 0.5936], ["O", 0.4818, 0.1012, 0.6776], ["Ta", 0.6171, 0.2676, 0.3253], ["Ta", 0.7161, 0.143, 0.4427], ["Ta", 0.0954, 0.7733, 0.6187], ["O", 0.8369, 0.1788, 0.5022], ["O", 0.2478, 0.5865, 0.2621], ["Ta", 0.2506, 0.3646, 0.5284], ["O", 0.6971, 0.6142, 0.8773], ["O", 0.6488, 0.216, 0.3917], ["O", 0.0011, 0.5384, 0.2363], ["O", 0.5862, 0.6866, 0.4364], ["O", 0.7219, 0.6689, 0.517], ["O", 0.0096, 0.8373, 0.4027], ["Ta", 0.4978, 0.5429, 0.7571], ["O", 0.4945, 0.3438, 0.4475], ["O", 0.4246, 0.4183, 0.7045], ["Ta", 0.3975, 0.9265, 0.7209], ["O", 0.7238, 0.5829, 0.6251], ["Ta", 0.1922, 0.5488, 0.7328], ["Ta", 0.1497, 0.6353, 0.4225], ["O", 0.2001, 0.5005, 0.5444], ["O", 0.3103, 0.0139, 0.7573], ["Ta", 0.0883, 0.6599, 0.8507], ["Ta", 0.8695, 0.6629, 0.3751], ["Ta", 0.4639, 0.2189, 0.5035], ["O", 0.6075, 0.9589, 0.4388], ["O", 0.9854, 0.6721, 0.3104], ["O", 0.2581, 0.0476, 0.86], ["O", 0.6585, 0.3556, 0.2501], ["Ta", 0.9313, 0.2202, 0.3032], ["O", 0.8801, 0.1948, 0.3997], ["Ta", 0.2712, 0.2238, 0.3379], ["O", 0.1298, 0.5395, 0.8847], ["O", 0.9701, 0.5851, 0.4066], ["O", 0.7144, 0.3917, 0.6866], ["O", 0.0488, 0.4708, 0.6832], ["O", 0.344, 0.0567, 0.4706], ["O", 0.9612, 0.7092, 0.5668], ["O", 0.5589, 0.9169, 0.6997], ["O", 0.9633, 0.2667, 0.7928], ["Ta", 0.8139, 0.2718, 0.559], ["Ta", 0.7387, 0.5052, 0.8334], ["Ta", 0.1469, 0.4808, 0.6163], ["Ta", 0.5839, 0.5293, 0.471], ["O", 0.7949, 0.756, 0.3354], ["O", 0.7053, 0.0486, 0.8276], ["O", 0.2991, 0.3711, 0.2877], ["O", 0.2851, 0.1871, 0.6548], ["O", 0.9672, 0.7044, 0.6741], ["O", 0.1615, 0.6582, 0.6062], ["Ta", 0.0802, 0.2956, 0.4106], ["O", 0.5735, 0.7393, 0.7791], ["O", 0.1968, 0.6557, 0.3502], ["O", 0.7283, 0.3316, 0.837], ["Ta", 0.0164, 0.1327, 0.757], ["O", 0.0712, 0.8057, 0.8094], ["O", 0.0142, 0.2957, 0.2405], ["Ta", 0.727, 0.8517, 0.2976], ["Ta", 0.775, 0.5726, 0.5595], ["Ta", 0.8353, 0.5257, 0.2622], ["O", 0.1306, 0.2719, 0.7118], ["O", 0.2853, 0.9301, 0.3641], ["O", 0.1208, 0.253, 0.4771], ["Ta", 0.1993, 0.9479, 0.4203], ["Ta", 0.1607, 0.9868, 0.7946], ["Ta", 0.5148, 0.7754, 0.4035], ["O", 0.3254, 0.2476, 0.5349], ["O", 0.603, 0.4217, 0.5312], ["O", 0.4093, 0.4975, 0.4985], ["O", 0.2199, 0.3465, 0.6051], ["O", 0.1018, 0.1237, 0.8169], ["Al", 0.2729, 0.3319, 0.6696], ["O", 0.2599, 0.8963, 0.6634], ["O", 0.2504, 0.8476, 0.2596], ["O", 0.2661, 0.3836, 0.3858], ["O", 0.2861, 0.7335, 0.7207], ["O", 0.7077, 0.1914, 0.6164], ["O", 0.6187, 0.8819, 0.3441], ["O", 0.4641, 0.2916, 0.341], ["O", 0.8472, 0.0379, 0.2799], ["O", 0.825, 0.5714, 0.7707], ["Al", 0.3251, 0.9925, 0.2989], ["O", 0.2435, 0.0878, 0.2928], ["O", 0.5001, 0.0994, 0.297], ["O", 0.5219, 0.466, 0.2261], ["O", 0.8244, 0.0101, 0.7477], ["O", 0.2158, 0.1187, 0.4002], ["O", 0.6673, 0.6336, 0.7171], ["O", 0.348, 0.7154, 0.4334], ["Ta", 0.7849, 0.22, 0.8018], ["O", 0.6346, 0.2056, 0.4953], ["O", 0.2242, 0.8077, 0.8872], ["O", 0.7331, 0.5754, 0.4244], ["O", 0.0743, 0.3991, 0.3396], ["O", 0.9077, 0.5853, 0.8713], ["Ta", 0.2703, 0.4994, 0.3208], ["O", 0.6262, 0.7514, 0.2467], ["O", 0.1711, 0.7868, 0.4593], ["Ta", 0.7851, 0.5751, 0.6962], ["O", 0.0972, 0.4552, 0.442], ["O", 0.4635, 0.1461, 0.5742], ["O", 0.3193, 0.5188, 0.7722], ["O", 0.1776, 0.9492, 0.5862], ["O", 0.4297, 0.6364, 0.3488], ["O", 0.7944, 0.2635, 0.3056], ["O", 0.7541, 0.4827, 0.3331], ["O", 0.2866, 0.5283, 0.6676], ["O", 0.7121, 0.1843, 0.7364], ["Ta", 0.1439, 0.6713, 0.2799], ["Ta", 0.3337, 0.0747, 0.6255], ["O", 0.5586, 0.4593, 0.803], ["Ta", 0.6324, 0.9177, 0.7655], ["O", 0.0637, 0.1797, 0.3448], ["Al", 0.6579, 0.2191, 0.6769], ["H", 0.0229, 0.3784, 0.226], ["H", 0.4362, 0.4331, 0.2439], ["H", 0.5936, 0.391, 0.2387], ["H", 0.5734, 0.5643, 0.231], ["H", 0.2496, 0.9038, 0.8835], ["H", 0.257, 0.115, 0.882], ["H", 0.7528, 0.6633, 0.9065], ["H", 0.1573, 0.4742, 0.8781]]}, "definitions": "The barrier for holes is the channel's valence edge less the insulator's, and that for electrons is the insulator's conduction edge less the channel's. By our own rule, the glass's valence edge passes over one filled level for every 20 anions, which in oxides usually puts it 0.2 to 0.7 eV under the highest, and with nitrogen can put it further. Its conduction edge passes over up to as many empty levels that are spread over fewer than ten atoms.", "run_times": ["r²SCAN and HSE06 on the channel in our DFT code, 2 runs (3 to 12 atoms): 24 to 45 s each on 16 vCPUs (AMD EPYC, Intel Xeon).", "melt, quench and vibrations of the glass with PET-MAD, 6 runs (102 atoms): 797 to 1,451 s each on 4 vCPUs (AMD EPYC, Intel Xeon).", "r²SCAN relaxation of the glass in our DFT code, 6 runs (102 atoms): 92 to 294 s each on 16 vCPUs (AMD EPYC).", "levels of the glass in our DFT code, once with HSE06 and twice with dielectric-dependent PBE0, 6 runs (102 atoms): 207 to 438 s each on 16 vCPUs (AMD EPYC, Intel Xeon).", "melt and quench of the film with PET-MAD, 16 runs (128 atoms): 969 to 3,145 s each on 4 vCPUs (AMD EPYC, Intel Xeon).", "relaxation of the sheet on the film with PET-MAD and D3, 16 runs (164 atoms): 273 to 1,157 s each on 4 vCPUs (AMD EPYC, Intel Xeon).", "r²SCAN+rVV10 relaxation of the stack in our DFT code, 16 runs (164 atoms): 77 to 345 s each on 16 vCPUs (AMD EPYC, Intel Xeon)."]}